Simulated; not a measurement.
{"formula": "Sr3CaAu", "space_group": "Cm", "property": "relaxed structure and formation energy", "method": {"name": "r²SCAN", "program": "our DFT code", "known_error": "On alloys and other crystals with few anions or none in our tests, it missed measured formation enthalpies by 0.05 eV per atom and volumes by 1.5% on average. Its competing phases and elements may have used any of our builds. Put on one zero, their energies agreed within 0.13 meV per atom in nine of ten, but about one magnetic run in fifty ended in another state."}, "notes": ["A learned potential took the relaxation's first steps, and DFT finished it. No distortion of lower symmetry was looked for, except any that an order of spins or orbitals brings, so the crystal may be unstable against one.", "The values with spin–orbit coupling rest on a further run, with no atom moved and the spins started along c. All the others leave it out.", "The hull is built from a list of measured and predicted phases of these elements, in the same method. Most of those were relaxed by a learned potential and then loosely by DFT, which in a few left the potential's cell as it was.", "In our tests the cohesive energies of 22 transition metals missed by 0.4 eV per atom on average, and a compound carries its elements' errors in proportion.", "The states at the Fermi level are averaged over about 0.1 eV.", "A label such as Sr1 counts that element's sites, in the structure's order.", "The formation energy is relative to fcc Sr (ferromagnetic in r²SCAN, unlike the real metal; the moments lower that metal by about 8 meV per Sr atom), fcc Ca and fcc Au.", "Our list of phases has no other structure of this formula, so none was compared.", "r²SCAN can give a metal moments that are too large, or that the real one lacks, and can choose the wrong order."], "caution": "Some of these results are doubtful; see the notes after them.", "structure": {"cell": {"a": 13.967, "b": 4.213, "c": 16.278, "beta": 116.95}, "sites": [["Sr", "2a", 0, 0, 0], ["Sr", "2a", 0.0067, 0, 0.6164], ["Sr", "2a", 0.2124, 0, 0.4717], ["Sr", "2a", 0.3265, 0, 0.7416], ["Sr", "2a", 0.6687, 0, 0.8786], ["Sr", "2a", 0.6677, 0, 0.2428], ["Ca", "2a", 0.3505, 0, 0.1313], ["Ca", "2a", 0.46, 0, 0.3849], ["Au", "2a", 0.0026, 0, 0.2671], ["Au", "2a", 0.659, 0, 0.5887]], "relaxed_in": "r²SCAN", "before_relaxation": {"source": "a calculated one from the Alexandria database", "space_group": "Cm", "cell": {"a": 13.962, "b": 4.302, "c": 15.365, "beta": 115.23}, "sites": [["Sr", "2a", 0, 0, 0], ["Sr", "2a", 0.0019, 0, 0.6096], ["Sr", "2a", 0.2148, 0, 0.4634], ["Sr", "2a", 0.3268, 0, 0.7429], ["Sr", "2a", 0.6642, 0, 0.871], ["Sr", "2a", 0.6801, 0, 0.2328], ["Ca", "2a", 0.3454, 0, 0.1133], ["Ca", "2a", 0.4663, 0, 0.3735], ["Au", "2a", 0.0047, 0, 0.241], ["Au", "2a", 0.661, 0, 0.5897]]}}, "values": {"formation_energy_eV_per_atom": -0.36, "energy_above_hull_meV_per_atom": 16, "cohesive_energy_eV_per_atom": 2.54, "band_gap_eV": 0.0, "states_at_fermi_level_per_eV_per_atom": 0.88, "unenhanced_sommerfeld_coefficient_mJ_per_K2_per_mol_of_atoms": 2.07, "density_g_per_cm3": 3.89, "volume_Å3_per_atom": 42.7, "magnetic_order": "ferromagnetic", "kind_of_order_is_decided_in_this_method": false, "net_moment_μB_per_formula_unit": 0.2, "formation_energy_with_spin_orbit_eV_per_atom": -0.364, "band_gap_with_spin_orbit_eV": 0.0, "dimensions_of_bonding": 3, "is_polar": true, "nearest_neighbours_Å": {"Ca–Au": 3.08, "Sr–Au": 3.15, "Sr–Sr": 3.94}, "neighbours": {"Sr1": "9 Sr at 4.13 to 4.33 Å, 3 Ca (2 at 4.17 and 1 at 4.37 Å) and 1 Au at 4.33 Å", "Sr2": "2 Au at 3.17 Å (83° apart), 10 Sr at 3.98 to 4.46 Å and 2 Ca at 4.10 Å", "Sr3": "3 Au (2 at 3.15 and 1 at 3.29 Å), 2 Ca at 3.79 Å and 3 Sr (1 at 3.94 and 2 at 4.07 Å)", "Sr4": "2 Au at 3.29 Å (80° apart) and 11 Sr at 3.94 to 4.42 Å", "Sr5": "10 Sr at 4.13 to 4.36 Å and 2 Ca at 4.28 Å", "Sr6": "2 Au at 3.28 Å (80° apart), 5 Ca (1 at 3.95, 2 at 4.23 and 2 at 4.30 Å) and 6 Sr (2 at 4.07, 2 at 4.14 and 2 at 4.21 Å)", "Ca1": "2 Au at 3.10 Å (86° apart), 1 Ca at 3.70 Å and 8 Sr at 3.95 to 4.37 Å [2 more Ca at 4.21 Å]", "Ca2": "3 Au (2 at 3.08 and 1 at 3.22 Å), 1 Ca at 3.70 Å and 7 Sr at 3.79 to 4.29 Å [2 more Ca at 4.21 Å]", "Au1": "4 Ca (2 at 3.08 and 2 at 3.10 Å) and 3 Sr (2 at 3.28 and 1 at 3.29 Å)", "Au2": "6 Sr (2 at 3.15, 2 at 3.17 and 2 at 3.29 Å) and 1 Ca at 3.22 Å"}, "energy_above_that_mixture_meV_per_atom": 16}, "repeats": [{"of": "relaxation and ground state", "report": ["VASP relaxed Sr₃CaAu again in r²SCAN, from our DFT code's structure but with its own starting spins, with VASP's own PAW files and energies of the elements. Our DFT code's values are in brackets.", "It has space group Cm, with a = 13.965 Å (13.967 Å), b = 4.204 Å (4.213 Å), c = 16.308 Å (16.278 Å), β = 117.03° (116.95°), and no atom shifted by more than 0.009 Å within the cell.", "Formation energy: −0.361 eV per atom (−0.360).", "Volume: 42.64 Å³ per atom (42.70).", "Gap: 0.00 eV (0.00).", "Net moment: 0.21 μB per formula unit (0.20).", "Largest site moment: 0.04 μB (0.04).", "Magnetism: undecided, since no order with opposed spins was tried. The results here are for parallel spins, which make it ferromagnetic, with a net moment of 0.21 μB per formula unit (μ₀M = 0.012 T). The moments within atomic spheres, whose radii are about 0.4 of each atom's shortest bond and so grow with it, are Sr1 0.04, Sr5 0.04 μB.", "This is the lowest state found from two collinear starts. On the structure relaxed from parallel spins, rougher runs with fewer k-points give the states these energies in meV per magnetic atom: parallel, 0; no moments, +39. With each relaxed and with the full k-points, the best other state lies 49 meV per magnetic atom higher. Most of the moment lies outside the spheres of the atoms that count as magnetic, so these energies aren't couplings between those atoms' spins, and aren't counted as such. The atoms that count as magnetic here are 1/3 of the Sr."], "run_times": {"this_calculation": ["The learned potential PET-OMat, finite-difference Hessian to precondition DFT's relaxation, 4 runs (10 atoms): 9 to 14 s each on 4 vCPUs (AMD EPYC), summing to 45 s."]}}], "notes_on_the_results": {"notes": ["The crystal's relaxation moved far from the starting structure.", "The magnetic order is undecided, since no order with opposed spins was tried.", "Its states at the Fermi level have no value with spin–orbit coupling, since the ground state and the further runs with it and without it don't all have the same net moment, which may or may not be the coupling's doing."]}, "run_times": {"relaxation_and_ground_state": ["The learned potential PET-MAD, first guess at the structure, which DFT may not use (10 atoms): 19 s on 4 vCPUs (Intel Xeon).", "Our DFT code, r²SCAN single point, 2 runs (10 atoms): 30 s (108 k-points, light settings) and 2.5 min (36 k-points, spin-polarised) on 4 vCPUs (AMD EPYC).", "Our DFT code, r²SCAN single point, 3 runs (10 atoms, 108 k-points, spin-polarised, light settings): 63 to 80 s each on 16 vCPUs (AMD EPYC), summing to 3.7 min.", "Our DFT code, r²SCAN relaxation, 4 runs (10 atoms): from 38 s (120 k-points, 8 steps) to 5.8 min (135 k-points, spin-polarised, 8 steps) on 16 vCPUs (AMD EPYC), summing to 12 min.", "Our DFT code, r²SCAN single point with band energies (10 atoms, 216 k-points, bands at 177 k-points, spin-polarised): 3.5 min on 16 vCPUs (AMD EPYC).", "Our DFT code, r²SCAN single point with density of states (10 atoms, 54 k-points, 432-point k-mesh for the density of states, spin-polarised): 85 s on 16 vCPUs (AMD EPYC).", "Our DFT code, r²SCAN+SOC single point with density of states (10 atoms, 54 k-points, 432-point k-mesh for the density of states): 4.8 min on 16 vCPUs (AMD EPYC).", "Together these used 7.0 vCPU-hours."]}}